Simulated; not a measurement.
{"formula": "BiSc3S6", "space_group": "P2_1/m", "property": "lattice thermal conductivity", "of": {"temperature_K": 600}, "method": {"name": "the phonons' Boltzmann equation with three-phonon, four-phonon and isotope scattering, and wave-like tunnelling between branches, on forces from r²SCAN", "program": "The DFT code, phono3py 4.13 and FourPhonon 1.3, with our own scripts for the force constants", "known_error": "In our test of r²SCAN near 300 K on 7 crystals with such strongly damped phonons, it was typically a factor of 1.4 from the measured value, and mostly too low."}, "notes": ["The crystal is taken as perfectly ordered, and any mixing of its elements on one kind of site, as in a solid solution, would usually lower the conductivity, and greatly if their masses differ widely.", "The conductivity is a mean over directions, for the perfect lattice as it is at 0 K, whether or not that survives to this temperature.", "The force constants were fitted to the forces in 70 randomly displaced supercells, with Born charges found by perturbation theory with r²SCAN.", "The strongest bonds set the cubic forces' share, which says little of a loosely held atom.", "The carriers' medians are weighted by the heat that each mode carries, and that of the free path needn't be the product of the other two. These medians follow whichever modes still carry the heat, so more scattering can raise them.", "The carriers' speed along a direction is only its part that way, and the figures that name no direction are of the mean.", "Branches are counted from the lowest at each wavevector.", "The phonons' mesh has 325 wavevectors, and a listed mode's share of the heat is that of all its equivalent wavevectors together. The modes nearest Γ also stand for the longer waves that the mesh misses, so their shares, and those of the lowest frequencies, depend on the mesh. The four-phonon rates are sampled at random, so the lifetime and share of a mode that is scattered mostly that way can be far off.", "Tunnelling between branches is in the conductivity, and is left out of the shares of the heat and of the medians.", "The grains' walls are taken to scatter every phonon. The values by axis within one grain have the bulk crystal's tunnelling.", "Wavevectors q are in the reciprocal axes of the conventional cell.", "The vibrations are calculated without spin–orbit coupling, which can shift them with such heavy atoms.", "The remaining notes are on the crystal's structure and ground state.", "Without spin–orbit coupling, the gap in r²SCAN of a compound of Pb, Bi or Po can be far wider than the real one, as it is in PbTe and Bi₂Te₃.", "With spin–orbit coupling a gap in r²SCAN is usually too narrow, so it needn't be nearer the real one than the gap without."], "caution": "Some of these results are doubtful; see the notes after them.", "structure": {"cell": {"a": 10.748, "b": 3.813, "c": 10.882, "beta": 109.63}, "sites": [["Bi", "2e", 0.0355, 0.25, 0.1917], ["Sc", "2e", 0.1607, 0.25, 0.5858], ["Sc", "2e", 0.4416, 0.25, 0.337], ["Sc", "2e", 0.6693, 0.25, 0.9953], ["S", "2e", 0.1223, 0.25, 0.97], ["S", "2e", 0.3911, 0.25, 0.5576], ["S", "2e", 0.4801, 0.25, 0.1144], ["S", "2e", 0.7215, 0.25, 0.7715], ["S", "2e", 0.7976, 0.25, 0.247], ["S", "2e", 0.9197, 0.25, 0.5837]], "relaxed_in": "r²SCAN", "starting_structure": "a calculated one from the Alexandria database"}, "values": {"conductivity_W_per_m_K": 1.0, "conductivity_by_axis_W_per_m_K": {"a": 0.69, "b": 1.4, "c": 0.95}, "isotopically_pure_conductivity_W_per_m_K": 1.0, "conductivity_in_100_nm_grains_W_per_m_K": 0.97, "conductivity_by_axis_within_one_100_nm_grain_W_per_m_K": {"a": 0.65, "b": 1.3, "c": 0.91}, "frequency_below_which_heat_is_carried_in_100_nm_grains_cm-1": {"50%": 91, "90%": 248}, "percent_of_heat_by_the_lowest_three_branches_in_100_nm_grains": 25, "lattice_thermal_diffusivity_mm2_per_s": 0.52, "isochoric_heat_capacity_MJ_per_m3_K": 1.93, "heat_carriers": {"median_free_path_nm": 2.2, "median_speed_km_per_s": 1.8, "median_lifetime_ps": 1.1, "percent_of_heat_capacity_that_carries_half_the_heat": 3.7}, "heat_carriers_along_the_best_direction": {"median_speed_km_per_s": 1.6, "median_lifetime_ps": 1.0, "percent_of_heat_capacity_that_carries_half_the_heat": 3.8}, "heat_carriers_along_the_worst_direction": {"median_speed_km_per_s": 1.2, "median_lifetime_ps": 2.5, "percent_of_heat_capacity_that_carries_half_the_heat": 0.3}, "frequency_below_which_heat_is_carried_cm-1": {"50%": 87, "90%": 238}, "percent_of_heat_by_frequency_cm-1": {"0 to 50": 34, "50 to 100": 26, "100 to 150": 21, "150 to 200": 6, "200 to 250": 4, "250 to 300": 4, "300 to 350": 5, "over 350": 1}, "percent_of_heat_by_branch": {"1": 9, "2": 14, "3": 5, "4": 8, "5": 5, "6": 4, "7 to 60": 55}, "modes_that_carry_the_most_heat": [{"branch": 2, "at": "q = (1/5, 1/13, 0)", "equivalent_wavevectors": 4, "frequency_cm-1": 29, "speed_km_per_s": 2.6, "lifetime_ps": 11, "percent_of_heat": 2.7}, {"branch": 2, "at": "q = (0, 0, 1/5)", "equivalent_wavevectors": 2, "frequency_cm-1": 19, "speed_km_per_s": 2.8, "lifetime_ps": 15, "percent_of_heat": 2.5}, {"branch": 4, "at": "q = (0, 0, 1/5)", "equivalent_wavevectors": 2, "frequency_cm-1": 35, "speed_km_per_s": 4.5, "lifetime_ps": 6.1, "percent_of_heat": 2.4}, {"branch": 1, "at": "q = (0, 1/13, 1/5)", "equivalent_wavevectors": 4, "frequency_cm-1": 23, "speed_km_per_s": 2.5, "lifetime_ps": 9.1, "percent_of_heat": 2.0}, {"branch": 2, "at": "q = (0, 1/13, 0)", "equivalent_wavevectors": 2, "frequency_cm-1": 21, "speed_km_per_s": 2.8, "lifetime_ps": 11, "percent_of_heat": 1.9}, {"branch": 2, "at": "q = (1/5, 0, 0)", "equivalent_wavevectors": 2, "frequency_cm-1": 18, "speed_km_per_s": 2.6, "lifetime_ps": 13, "percent_of_heat": 1.8}, {"branch": 2, "at": "q = (1/5, 0, −1/5)", "equivalent_wavevectors": 2, "frequency_cm-1": 22, "speed_km_per_s": 2.9, "lifetime_ps": 8.9, "percent_of_heat": 1.6}, {"branch": 4, "at": "q = (1/5, 0, 0)", "equivalent_wavevectors": 2, "frequency_cm-1": 33, "speed_km_per_s": 4.2, "lifetime_ps": 4.2, "percent_of_heat": 1.5}], "heat_capacity_weighted_anharmonic_linewidth_percent_of_frequency": 7.0, "cubic_forces_at_classical_thermal_displacements_percent_of_harmonic": 24, "four_phonon_percent_of_heat_carrying_phonons_scattering": 18, "tunnelling_percent_of_conductivity": 47}, "ground_state": {"method": "r²SCAN", "program": "dft", "energy_above_hull_meV_per_atom": 47, "magnetic_order": "none"}, "notes_on_the_results": {"notes": ["The conductivity would be 15% higher without four-phonon scattering, and 1% lower in the relaxation-time approximation.", "Our own correction for the longest sound waves, which phono3py's mesh samples poorly, gives 5% of the conductivity.", "Tunnelling isn't calculated again for the mean values without four-phonon scattering, with one isotope of each element and in grains, but is held at 0.47 W/(m K).", "By the fitted force constants, the lowest optical mode at Γ is 32 cm⁻¹, moving the atoms mostly along b, with 98% of its kinetic energy on Bi; and the lowest mode of the waves that double the cell, at q = (1/2, 0, 0), is 21 cm⁻¹, moving the atoms mostly along b, with 85% of its kinetic energy on Bi. Under 40 cm⁻¹ the fit can be off by tens of cm⁻¹, and can hide a weak instability.", "At 600 K its phonons are strongly damped. Heat then also shifts their frequencies, which is left out, and can change the value by a third or more.", "A separate calculation of its harmonic spectrum, by frozen waves, found no imaginary mode at its own wavevectors."]}, "run_times": {"this_property": ["Drawing of randomly displaced supercells: 2 s on 4 vCPUs (AMD EPYC).", "r²SCAN single point, 74 runs: from 11 s (60 atoms, 5 k-points) to 1.8 min (100 atoms, 18 k-points) on 16 vCPUs (AMD EPYC), summing to 35 min.", "r²SCAN DFPT permittivity and Born charges with their ground state (20 atoms, 40 k-points, further k-points of its own for the field's response): 67 s on 4 vCPUs (AMD EPYC 9R45).", "phono3py and FourPhonon, phonon Boltzmann transport with three-phonon scattering and randomly sampled four-phonon processes, after a fit of force constants to given forces (20 atoms, 325 three-phonon q-points): 6.4 min on 16 vCPUs (Intel Xeon).", "Together these used 11 vCPU-hours."]}}